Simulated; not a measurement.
{"formula": "MgMoO4", "space_group": "C2/m", "property": "Seebeck coefficient against doping and temperature", "of": {"carriers": "electrons"}, "method": {"name": "Boltzmann equation at a constant relaxation time, on r²SCAN's bands with spin–orbit coupling", "program": "The DFT code and BoltzTraP2 26.3.1"}, "notes": ["BoltzTraP2 interpolated the bands from 62 k-points that symmetry leaves distinct, and misses further points near the edges by about 2 meV.", "Each mass is that of one parabolic band with as many electrons and the same conductivity or Seebeck coefficient.", "The values without an axis are for grains of all orientations side by side. In so low a symmetry the axes are the conductivity's principal ones, which are found anew at each doping and temperature.", "While one sign of carrier conducts, the coefficient depends on how the relaxation time changes with energy, and not on its length. The second set of values has scattering in proportion to the density of states, which in doped crystals missed measurements by more, nearly always falling short, and sometimes had the wrong sign.", "Doping only moves the Fermi level in the static crystal's bands, which is crude at 10²¹ per cm³. Phonon drag and polarons are left out, and whether the crystal can be so doped or so heated isn't calculated.", "The remaining notes are on the crystal's structure and ground state.", "In a wide-gap oxide of Ti, V, Nb, Ta, Mo or W, the gap in r²SCAN is typically 0 to 15% below the measured edge of absorption, by our tests."], "caution": "Some of these results are doubtful; see the notes after them.", "values": {"net_doping_per_cm3": [1e+18, 1e+19, 1e+20, 1e+21], "seebeck_coefficient_microvolt_per_K": {"300 K": [-672, -474, -280, -110], "600 K": [-766, -567, -370, -180], "900 K": [-815, -617, -419, -224]}, "seebeck_coefficient_with_scattering_by_density_of_states_microvolt_per_K": {"300 K": [-605, -407, -213, -37], "600 K": [-700, -502, -304, -114], "900 K": [-758, -560, -362, -168]}, "seebeck_coefficient_by_axis_microvolt_per_K": {"best conducting": {"300 K": [-656, -458, -262, -134], "600 K": [-784, -586, -388, -194], "900 K": [-821, -623, -425, -227]}, "second": {"300 K": [-699, -501, -306, -84], "600 K": [-742, -543, -346, -155], "900 K": [-798, -600, -402, -209]}, "third": {"300 K": [-651, -453, -259, -93], "600 K": [-764, -565, -369, -187], "900 K": [-830, -631, -434, -243]}}, "conductivity_over_relaxation_time_1e18_per_ohm_m_s": {"300 K": [0.0062, 0.062, 0.6, 4.7], "600 K": [0.0035, 0.035, 0.34, 2.9], "900 K": [0.0023, 0.023, 0.23, 2.1]}, "conductivity_over_relaxation_time_by_axis_1e18_per_ohm_m_s": {"best conducting": {"300 K": [0.0078, 0.078, 0.75, 6.8], "600 K": [0.0052, 0.052, 0.51, 4.6], "900 K": [0.0036, 0.036, 0.36, 3.3]}, "second": {"300 K": [0.0075, 0.075, 0.75, 5.1], "600 K": [0.0037, 0.037, 0.36, 2.8], "900 K": [0.0022, 0.022, 0.22, 1.9]}, "third": {"300 K": [0.0033, 0.033, 0.31, 2.0], "600 K": [0.0017, 0.016, 0.16, 1.3], "900 K": [0.0011, 0.011, 0.11, 1.0]}}, "fermi_level_above_the_conduction_band_bottom_eV": {"300 K": [-0.14, -0.08, -0.02, 0.06], "600 K": [-0.35, -0.24, -0.12, 0.01], "900 K": [-0.59, -0.42, -0.23, -0.05]}, "conductivity_mass_in_electron_masses": {"300 K": [4.5, 4.6, 4.7, 6.0], "600 K": [8.0, 8.1, 8.2, 9.7], "900 K": [12, 12, 12, 14]}, "seebeck_mass_in_electron_masses": {"300 K": [4.0, 4.0, 4.0, 4.0], "600 K": [4.1, 4.1, 4.1, 4.0], "900 K": [4.0, 4.0, 4.0, 3.9]}, "highest_power_factor_over_relaxation_time_1e10_W_per_m_K2_s": {"300 K": 6.5, "600 K": 9.5, "900 K": 10}, "doping_at_that_power_factor_per_cm3": {"300 K": 4e+20, "600 K": 9e+20, "900 K": 1e+21}, "seebeck_coefficient_at_that_power_factor_microvolt_per_K": {"300 K": -163, "600 K": -186, "900 K": -224}, "gap_of_these_bands_eV": 4.11}, "structure": {"cell": {"a": 10.289, "b": 9.276, "c": 7.042, "beta": 107.12}, "sites": [["Mg", "4g", 0, 0.1793, 0], ["Mg", "4i", 0.201, 0, 0.3579], ["Mo", "4h", 0, 0.2496, 0.5], ["Mo", "4i", 0.2697, 0, 0.905], ["O", "4i", 0.1407, 0, 0.0392], ["O", "4i", 0.1995, 0, 0.6453], ["O", "8j", 0.0417, 0.1527, 0.3037], ["O", "8j", 0.1343, 0.3441, 0.0282], ["O", "8j", 0.1419, 0.3555, 0.6084]], "relaxed_in": "r²SCAN", "starting_structure": "a measured one from the Crystallography Open Database"}, "ground_state": {"method": "r²SCAN", "program": "dft", "energy_above_hull_meV_per_atom": 0, "magnetic_order": "none"}, "notes_on_the_results": {"notes": ["The bands have a gap of 4.11 eV, against a gap of 4.11 eV without spin–orbit coupling.", "Within 0.3 eV of their bottom, the conduction bands have minima at Γ (one valley), at the zone-boundary point k = (0, 0, 0.5) (one valley, 0.13 eV higher), at the zone-boundary point k = (1, 0, −0.5) (one valley, 0.20 eV higher) and at the zone-boundary point k = (1, 0, −0.5) (one valley, 0.23 eV higher). Here k is in the reciprocal axes of the conventional cell. Valleys with a barrier of under 15 meV between them count as one.", "The highest power factor is sought among the dopings of 10¹⁷ to 10²¹ per cm³ that give the coefficient the carriers' own sign, and leave the Fermi level within 0.5 eV of the gap. At 900 K it is still rising at one of those limits."], "on_the_method": {"known_error": "In our only tests with gaps over 1 eV in r²SCAN, on three oxides and TiCoSb, whose gaps reach 2.2 eV, it fell short of all 14 measured coefficients, typically by a third."}}, "run_times": {"this_property": ["r²SCAN+SOC single point with band energies (24 atoms, 36 k-points, bands at 39 k-points): 3 s on one H100 GPU.", "r²SCAN+SOC single point with band energies (24 atoms, 36 k-points, bands at 63 k-points): 23 s on 16 vCPUs (AMD EPYC).", "BoltzTraP2, band interpolation and Boltzmann transport (24 atoms, 23 bands, 62 irreducible k-points): 7 s on 4 vCPUs (AMD EPYC).", "BoltzTraP2, band interpolation and search for valleys (24 atoms, 23 bands, 62 irreducible k-points): 2 s on 4 vCPUs (Intel Xeon).", "Together these used 6.7 vCPU-minutes and 3 s of an H100."]}}